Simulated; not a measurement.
{"material": "amorphous Si₇₆Al₂₄ oxynitride with 16% N", "nominal_atomic_percent": {"Al": 8.76, "N": 10.16, "O": 53.35, "Si": 27.73}, "how_its_cells_were_made": "The learned potential PET-MAD-S 1.6 cooled 6 melts of about 100 atoms (starting temperature 4100 to 4400 K) at 89 to 97 K/ps, with its pressure corrected to DFT's, to 45% of their starting temperature, and then to 300 K in a few ps. VASP, in r²SCAN+rVV10 without spin, then relaxed each glass's atoms and volume at 0 K. Springs kept the hot anions from pairing. So fast a quench leaves more disorder than a real glass has, and the composition may really crystallise or unmix.", "cell": "Number 5 of 6. One cell's values scatter about the glass's.", "atoms_in_the_cell": {"Al": 8, "N": 10, "O": 53, "Si": 28}, "structure": {"method": "A learned potential's quench, last relaxed in r²SCAN+rVV10 by our DFT code.", "cubic_cell_side_angstrom": 10.705, "positions_angstrom": {"Al": [[0.0, 8.69, 5.66], [6.61, 4.42, 8.36], [10.65, 0.21, 0.35], [2.32, 2.05, 9.86], [0.65, 4.93, 0.43], [2.57, 6.38, 2.6], [4.44, 8.4, 0.82], [5.29, 0.01, 4.9]], "N": [[7.72, 9.33, 8.85], [6.13, 9.5, 1.03], [10.25, 1.42, 6.68], [10.12, 10.7, 9.32], [1.78, 8.78, 6.06], [2.48, 4.84, 3.62], [5.98, 9.51, 6.53], [3.84, 7.89, 7.82], [5.4, 7.73, 10.08], [8.19, 8.06, 0.47]], "O": [[3.97, 0.25, 1.64], [0.49, 3.8, 2.06], [8.65, 3.01, 5.52], [4.0, 1.91, 9.96], [9.7, 9.22, 7.01], [4.23, 7.33, 2.34], [2.49, 2.2, 2.67], [8.16, 4.95, 8.98], [1.17, 3.71, 6.77], [1.67, 0.95, 0.44], [6.25, 3.28, 9.62], [5.05, 5.5, 3.86], [6.46, 3.6, 6.86], [0.11, 4.82, 9.04], [3.68, 10.15, 4.67], [3.6, 5.74, 9.53], [8.31, 5.3, 4.47], [7.63, 6.97, 6.33], [1.45, 7.66, 2.81], [4.14, 3.77, 5.58], [0.64, 2.85, 4.44], [8.33, 0.71, 4.68], [8.64, 3.32, 2.79], [10.07, 7.98, 9.31], [2.73, 8.71, 0.7], [7.85, 8.93, 4.76], [7.71, 0.89, 7.26], [9.67, 3.96, 0.33], [10.08, 7.18, 5.1], [8.46, 9.74, 2.51], [4.49, 3.99, 0.73], [10.51, 6.44, 0.7], [6.43, 3.33, 4.25], [5.43, 10.36, 8.75], [3.4, 10.5, 7.25], [5.99, 0.12, 3.31], [5.51, 7.82, 4.77], [1.27, 1.77, 8.58], [9.75, 5.29, 6.76], [2.3, 5.67, 1.01], [0.08, 9.1, 0.9], [3.3, 6.4, 5.6], [5.71, 5.87, 8.08], [6.01, 1.69, 1.02], [6.83, 7.36, 2.65], [1.49, 6.35, 7.39], [9.9, 1.46, 1.32], [10.36, 9.81, 4.36], [9.41, 2.54, 8.92], [1.92, 1.08, 5.72], [5.37, 1.46, 5.77], [1.61, 10.31, 2.54], [2.01, 3.74, 10.42]], "Si": [[10.43, 1.37, 8.38], [8.96, 6.21, 5.67], [0.86, 2.27, 5.96], [5.24, 2.68, 10.66], [0.51, 5.06, 7.41], [7.45, 8.65, 1.88], [9.36, 4.06, 9.39], [8.68, 1.49, 6.05], [1.53, 8.87, 1.78], [2.49, 0.79, 1.9], [3.73, 5.08, 4.77], [7.99, 3.74, 4.24], [8.82, 10.01, 4.08], [5.46, 6.98, 3.41], [6.83, 10.37, 7.83], [6.79, 8.2, 5.7], [4.69, 6.77, 8.86], [2.57, 7.4, 6.69], [6.86, 8.64, 10.18], [9.85, 7.77, 0.18], [1.61, 3.45, 3.29], [9.74, 3.0, 1.7], [5.6, 0.32, 1.78], [3.27, 4.76, 0.04], [4.53, 9.46, 7.67], [5.61, 3.03, 5.66], [2.58, 10.3, 5.84], [9.46, 9.3, 8.57]]}}, "density": {"method": "The volume that VASP's r²SCAN+rVV10 gave after the learned potential's quench.", "known_error": "It was 4% from the measured density (root mean square) in 45 oxide glasses and dense films.", "g_per_cm3": 2.69}, "thermal_conductivity": {"method": "Calculated by the harmonic theory of Allen and Feldman, in r²SCAN+rVV10 without spin, by our plane-wave PAW DFT code. That relaxed the cell's atoms again at its volume, to 0.003 eV/Å, and found its force constants by perturbation theory, at 500 eV and Γ. They were interpolated to 4×4×4 wavevectors, with the long-ranged forces of the Born charges. A mode's diffusivity sums its couplings to the others by the heat flux, and we gave that sum's delta function a Gaussian's standard deviation of 1.6 meV, which is four spacings of the lower half of the modes. The modes have Bose–Einstein statistics, and the structure is frozen at every temperature. Anharmonicity, the long free paths of sound waves, any electrons' heat and a film's interfaces are left out.", "known_error": "It usually reads low, and it failed its check on films. For about 55 bulk oxide glasses at room temperature, it gave a median 0.8 of the measured value, and 0.65 to 1.1 for eight in ten. About a quarter of those were measured as diffusivities, which we multiplied by our own heat capacities. For 19 oxide and nitride films the median was 0.8 too, but that range was 0.5 to 1.6, and it predicted the changes between one laboratory's films no better than assuming none. In–Zn and In–Ga–Zn oxides read 0.45 to 0.75, and no oxide of Hf or Zr could be checked. Other temperatures are nearly unchecked, and the cold values can be much lower still, as Si₃N₄'s was at 100 K.", "at_300_k_w_per_m_k": 1.07, "along_x_y_and_z_at_300_k_w_per_m_k": [1.09, 1.14, 0.995], "by_temperature_w_per_m_k": {"100 K": 0.475, "150 K": 0.699, "200 K": 0.861, "250 K": 0.982, "300 K": 1.07, "400 K": 1.2, "500 K": 1.28, "600 K": 1.33}}, "dielectric_response": {"method": "Perturbation theory in r²SCAN+rVV10 by our DFT code, on a shifted 2×2×2 mesh, with the ions' part from the harmonic modes at Γ. One soft mode can dominate that part in a cell.", "known_error": "These weren't themselves checked against measurements. In 356 oxide cells both constants were a median 2% above those of a method in VASP, whose static constant erred by about 25% against measured oxides. That one was 1.6 to 1.8 times too high for five of nine films with much La or Zr, and only 0.4 to 0.6 of the four highest measured constants, those of Nb₂O₅, SrTa₂O₆, LaLuO₃ and a bismuth borate.", "electronic_dielectric_constant": 2.64, "static_dielectric_constant": 5.54, "mean_born_charges_e": {"Al": 2.77, "N": -2.09, "O": -1.73, "Si": 3.22}}, "run_times": ["r²SCAN+rVV10 relaxation, perturbation theory with a field and Allen–Feldman sums in our DFT code (99 atoms): 421 s on 16 vCPUs (AMD EPYC)."]}